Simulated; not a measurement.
{"material": "amorphous P₂O₅ on Si₃Ge", "family": "amorphous insulators on silicon, germanium and other cubic channels", "design": {"channel": "Si3Ge", "host": "P", "guest": null, "share": 0.4, "nitrogen": 0}, "what": "one periodic stack of amorphous P₂O₅ and Si₃Ge(001), with two interfaces", "formula": "Ge24O106P36Si64", "method": "A stack is periodic, with two abrupt interfaces on Si₃Ge(001), and has no native oxide, interlayer, hydrogen or fixed charge. The insulator has just enough extra anions to take the electrons of the faces' cut bonds. The channel is an unstrained, ordered cell of eight atoms, and not a random alloy. The insulator was melted and quenched between the faces by the learned potential PET-MAD, with every mass set to 25 u, under restraints that keep the channel whole, its back bonds free of anions, the anions apart and the film unpolarised. Then r²SCAN relaxed it for up to about eight steps at one k-point, with the channel's inner planes held, and lined up the two sides by the potentials at their atoms. The insulator's edges are medians over 6 cells of the glass alone, which PET-MAD quenched and r²SCAN relaxed. They are from PBE0 with 1/ε∞ of exact exchange, in one snapshot of PET-MAD's zero-point and 300 K vibrations. The channel's edges are HSE06's at r²SCAN's lattice, with the valence edge raised as spin–orbit coupling raises r²SCAN's. The code is our DFT code, but for the channel's lattice and spin–orbit shift and the glass's ε∞, which are VASP's.", "check_against_measurements": {"summary": "This method failed its check, against internal photoemission from one group on 12 channels and photoemission from seven groups on silicon. Between channels, a change in the insulator's conduction edge over the channel's valence edge was 0.68 eV off (root mean square), where 0.5 was allowed and predicting no change gives 0.70. A change of insulator was 0.69 eV off for electrons, against 0.64, and 0.87 for holes, against 0.92. Without silica, both were about twice as far off as predicting no change. Against internal photoemission, the conduction edges of insulators other than silica lay 0.5 eV too low on silicon, on average, and 0.5 eV too high on germanium. Barriers for holes were 0.7 eV too high on average, and Al₂O₃'s and HfO₂'s on silicon 0.9 to 2.3 eV too high. Nine of the alloy channels weren't compared, SiGe among them. The channel's gap, which the barrier for electrons subtracts, is unchecked, as are the density, the permittivity and the bonds.", "properties": {}}, "caveats": ["The potential feels no long-range field, and it sets where the ions near the interface end up, and so the interface's dipole. Melting eight pairs again in r²SCAN moved their mean barriers by up to 0.7 eV, and the standard errors leave that out.", "A stack has a gap if r²SCAN gives it over 0.3 eV at its one k-point. The others are averaged in, and the mean is unsound if they are the majority.", "By our own rule, a cell is partly crystallised if its cations' strongest Bragg peak is over half a perfect crystal's. Glassy ones have 0.15 to 0.4 of it, and some lie between.", "The hybrid's gaps of these glasses can miss those of real films by about 2 eV either way. Silica's is 9.9 eV against a measured 8.9 (Afanas'ev and Stesmans, 2000)."], "this_stack": {"electron_barrier_ev": null, "hole_barrier_ev": null, "r2scan_gap_at_one_k_point_ev": 0.075}, "mean_of_all_stacks": {"electron_barrier_ev": null, "hole_barrier_ev": null, "percent_with_a_gap": 40.0}, "partly_crystallised": false, "strongest_bragg_peak_of_the_cations": 0.234, "mean_atom_of_the_channel_faces": {"bonds_to_insulator_anions": 2.062, "bonds_to_insulator_cations": 0.0, "bonds_along_the_face": 0.0, "share_with_under_four_bonds": 0.0}, "largest_force_left_ev_angstrom": 0.225, "quench_ps": 14.1, "structure_from_learned_potential": {"lattice_angstrom": [[10.99, 0.0, 0.0], [0.0, 10.99, 0.0], [0.0, 0.0, 39.55]], "sites_fractional": [["Si", 0.9747, 0.9555, 0.3508], ["Si", 0.2878, 0.2688, 0.3444], ["Si", 0.9975, 0.4951, 0.3398], ["Si", 0.2684, 0.7811, 0.3464], ["Si", 0.4634, 0.9951, 0.3462], ["Si", 0.7837, 0.2985, 0.3519], ["Si", 0.4813, 0.4784, 0.345], ["Si", 0.7625, 0.7607, 0.3479], ["Ge", 0.135, 0.3696, 0.312], ["Si", 0.3804, 0.1313, 0.3079], ["Ge", 0.1182, 0.8714, 0.3119], ["Si", 0.3767, 0.6303, 0.3151], ["Ge", 0.6291, 0.3723, 0.3136], ["Si", 0.8795, 0.1274, 0.3221], ["Ge", 0.6177, 0.877, 0.3173], ["Si", 0.8758, 0.6337, 0.311], ["Si", 0.9994, 0.2431, 0.2803], ["Ge", 0.2471, 0.0022, 0.277], ["Si", 0.9993, 0.7499, 0.2761], ["Ge", 0.2549, 0.5055, 0.2779], ["Si", 0.5073, 0.2527, 0.2763], ["Ge", 0.7512, 0.0053, 0.282], ["Si", 0.5004, 0.7518, 0.2792], ["Ge", 0.7509, 0.503, 0.2775], ["Si", 0.1236, 0.1264, 0.2431], ["Si", 0.3764, 0.3736, 0.2431], ["Si", 0.1236, 0.6264, 0.2431], ["Si", 0.3764, 0.8736, 0.2431], ["Si", 0.6236, 0.1264, 0.2431], ["Si", 0.8764, 0.3736, 0.2431], ["Si", 0.6236, 0.6264, 0.2431], ["Si", 0.8764, 0.8736, 0.2431], ["Si", 0.9986, 0.0014, 0.2092], ["Si", 0.2514, 0.2486, 0.2092], ["Si", 0.9986, 0.5014, 0.2092], ["Si", 0.2514, 0.7486, 0.2092], ["Si", 0.4986, 0.0014, 0.2092], ["Si", 0.7514, 0.2486, 0.2092], ["Si", 0.4986, 0.5014, 0.2092], ["Si", 0.7514, 0.7486, 0.2092], ["Ge", 0.1236, 0.3736, 0.1744], ["Si", 0.3764, 0.1264, 0.1744], ["Ge", 0.1236, 0.8736, 0.1744], ["Si", 0.3764, 0.6264, 0.1744], ["Ge", 0.6236, 0.3736, 0.1744], ["Si", 0.8764, 0.1264, 0.1744], ["Ge", 0.6236, 0.8736, 0.1744], ["Si", 0.8764, 0.6264, 0.1744], ["Si", 0.9986, 0.2486, 0.1389], ["Ge", 0.2514, 0.0014, 0.1389], ["Si", 0.9986, 0.7486, 0.1389], ["Ge", 0.2514, 0.5014, 0.1389], ["Si", 0.4986, 0.2486, 0.1389], ["Ge", 0.7514, 0.0014, 0.1389], ["Si", 0.4986, 0.7486, 0.1389], ["Ge", 0.7514, 0.5014, 0.1389], ["Si", 0.1236, 0.1264, 0.1042], ["Si", 0.3764, 0.3736, 0.1042], ["Si", 0.1236, 0.6264, 0.1042], ["Si", 0.3764, 0.8736, 0.1042], ["Si", 0.6236, 0.1264, 0.1042], ["Si", 0.8764, 0.3736, 0.1042], ["Si", 0.6236, 0.6264, 0.1042], ["Si", 0.8764, 0.8736, 0.1042], ["Si", 0.0023, 0.9996, 0.0722], ["Si", 0.2537, 0.2515, 0.0676], ["Si", 0.997, 0.5051, 0.0678], ["Si", 0.249, 0.7501, 0.07], ["Si", 0.4954, 0.0029, 0.0706], ["Si", 0.7482, 0.2571, 0.0691], ["Si", 0.5109, 0.4903, 0.0703], ["Si", 0.7526, 0.7464, 0.0715], ["Ge", 0.1188, 0.3739, 0.0319], ["Si", 0.3869, 0.1266, 0.0318], ["Ge", 0.1107, 0.8687, 0.035], ["Si", 0.3882, 0.6259, 0.0407], ["Ge", 0.6078, 0.3516, 0.0289], ["Si", 0.888, 0.1331, 0.0398], ["Ge", 0.6222, 0.8713, 0.0397], ["Si", 0.8711, 0.6344, 0.0331], ["Si", 0.0185, 0.2199, 0.9991], ["Ge", 0.2269, 0.0149, 0.0029], ["Si", 0.9503, 0.7942, 0.9993], ["Ge", 0.2675, 0.5077, 0.004], ["Si", 0.5249, 0.1519, 0.9842], ["Ge", 0.7565, 0.0038, 0.0106], ["Si", 0.521, 0.73, 0.0056], ["Ge", 0.7245, 0.5208, 0.9983], ["O", 0.3012, 0.2527, 0.8617], ["O", 0.5777, 0.3537, 0.5391], ["O", 0.1049, 0.538, 0.4388], ["O", 0.5035, 0.0499, 0.4662], ["O", 0.7214, 0.4881, 0.8923], ["O", 0.8859, 0.523, 0.4114], ["P", 0.6804, 0.5257, 0.8542], ["P", 0.692, 0.5367, 0.4645], ["P", 0.4918, 0.7315, 0.7629], ["O", 0.6585, 0.8202, 0.9372], ["O", 0.0822, 0.4734, 0.8734], ["O", 0.5929, 0.0797, 0.5672], ["O", 0.4643, 0.9822, 0.5243], ["P", 0.2117, 0.0035, 0.4509], ["O", 0.068, 0.7106, 0.8673], ["O", 0.4918, 0.0211, 0.963], ["O", 0.7472, 0.4129, 0.449], ["P", 0.703, 0.4728, 0.6242], ["O", 0.7309, 0.2477, 0.9351], ["P", 0.5883, 0.6459, 0.3979], ["O", 0.9145, 0.5992, 0.9038], ["O", 0.3502, 0.0862, 0.9082], ["P", 0.5663, 0.7956, 0.9118], ["O", 0.4954, 0.7402, 0.3952], ["O", 0.9409, 0.2501, 0.9645], ["P", 0.7065, 0.8048, 0.849], ["O", 0.7243, 0.4486, 0.8278], ["O", 0.7205, 0.6637, 0.8551], ["O", 0.0092, 0.8672, 0.8256], ["O", 0.6024, 0.072, 0.7853], ["O", 0.2948, 0.9799, 0.4824], ["O", 0.6831, 0.8355, 0.6394], ["O", 0.7559, 0.242, 0.5644], ["O", 0.366, 0.4433, 0.9705], ["O", 0.9938, 0.569, 0.6326], ["O", 0.599, 0.8367, 0.875], ["P", 0.5239, 0.6408, 0.6909], ["O", 0.9484, 0.6452, 0.8153], ["P", 0.977, 0.6171, 0.6669], ["O", 0.4837, 0.4353, 0.9169], ["O", 0.0688, 0.6608, 0.6905], ["O", 0.6144, 0.5948, 0.4338], ["P", 0.7162, 0.3683, 0.5531], ["O", 0.396, 0.3574, 0.4995], ["P", 0.2822, 0.1863, 0.8928], ["O", 0.6716, 0.0618, 0.5081], ["O", 0.1124, 0.0876, 0.4549], ["O", 0.38, 0.3777, 0.3563], ["O", 0.828, 0.8552, 0.8652], ["O", 0.4381, 0.8036, 0.9772], ["P", 0.6061, 0.9848, 0.5388], ["O", 0.7927, 0.4329, 0.5294], ["O", 0.9463, 0.3041, 0.4269], ["O", 0.7772, 0.5221, 0.9517], ["O", 0.4135, 0.2327, 0.4266], ["O", 0.6651, 0.6758, 0.6874], ["P", 0.7072, 0.1331, 0.5929], ["O", 0.7137, 0.1112, 0.4454], ["O", 0.0039, 0.7247, 0.4123], ["P", 0.6304, 0.1184, 0.4737], ["P", 0.4378, 0.9435, 0.4868], ["O", 0.9157, 0.1539, 0.907], ["P", 0.057, 0.5909, 0.8878], ["O", 0.1272, 0.6311, 0.9212], ["O", 0.4704, 0.0748, 0.382], ["O", 0.488, 0.2583, 0.9558], ["P", 0.8622, 0.2508, 0.9318], ["O", 0.5898, 0.4341, 0.6449], ["O", 0.5968, 0.2553, 0.4821], ["P", 0.0857, 0.6188, 0.9591], ["P", 0.3024, 0.8055, 0.8085], ["O", 0.5205, 0.8731, 0.7636], ["P", 0.7335, 0.7274, 0.6544], ["P", 0.0463, 0.7249, 0.8257], ["O", 0.1371, 0.1405, 0.9895], ["O", 0.3566, 0.7314, 0.7753], ["O", 0.5386, 0.5022, 0.7035], ["O", 0.4627, 0.8209, 0.4755], ["P", 0.4541, 0.5503, 0.8922], ["O", 0.5866, 0.482, 0.4864], ["O", 0.3765, 0.7733, 0.8383], ["P", 0.8524, 0.3832, 0.6768], ["O", 0.0501, 0.9349, 0.389], ["P", 0.0356, 0.0685, 0.9087], ["P", 0.4086, 0.9151, 0.9546], ["P", 0.6355, 0.9611, 0.7678], ["O", 0.647, 0.2019, 0.6197], ["P", 0.0221, 0.5726, 0.4123], ["O", 0.7525, 0.3339, 0.392], ["O", 0.2034, 0.7608, 0.3849], ["O", 0.5041, 0.2795, 0.6889], ["O", 0.0136, 0.9786, 0.8783], ["O", 0.8045, 0.0439, 0.5927], ["O", 0.3266, 0.5708, 0.887], ["O", 0.8673, 0.0545, 0.8318], ["O", 0.8125, 0.3988, 0.6368], ["O", 0.4534, 0.6575, 0.6605], ["O", 0.0441, 0.0028, 0.9405], ["O", 0.5559, 0.5252, 0.3785], ["O", 0.0626, 0.5514, 0.3746], ["O", 0.162, 0.8651, 0.4403], ["O", 0.2761, 0.9446, 0.9613], ["P", 0.9251, 0.951, 0.8472], ["O", 0.5291, 0.6561, 0.9112], ["O", 0.6805, 0.8466, 0.8153], ["O", 0.887, 0.5141, 0.6874], ["O", 0.6672, 0.1218, 0.9901], ["O", 0.3562, 0.8961, 0.3526], ["O", 0.4391, 0.8656, 0.9182], ["O", 0.0205, 0.5058, 0.9674], ["O", 0.6569, 0.8649, 0.5425], ["O", 0.7411, 0.9212, 0.7489], ["O", 0.7202, 0.6102, 0.6274], ["O", 0.9339, 0.2827, 0.6819], ["O", 0.6826, 0.4484, 0.5866], ["O", 0.72, 0.3677, 0.6939], ["O", 0.5366, 0.5251, 0.8605], ["O", 0.2909, 0.3034, 0.9249], ["P", 0.8421, 0.3811, 0.4207], ["O", 0.897, 0.3916, 0.3478], ["O", 0.778, 0.6235, 0.4776], ["P", 0.8295, 0.4979, 0.9174], ["O", 0.1342, 0.162, 0.8983], ["O", 0.3035, 0.0223, 0.4204], ["O", 0.8678, 0.7238, 0.665], ["O", 0.577, 0.6494, 0.7792], ["O", 0.2656, 0.1827, 0.3784], ["O", 0.9034, 0.3776, 0.9146], ["P", 0.1051, 0.8223, 0.4065], ["P", 0.4015, 0.3571, 0.9419], ["O", 0.4754, 0.708, 0.723], ["O", 0.8552, 0.8982, 0.988], ["O", 0.0108, 0.7379, 0.9645], ["P", 0.5267, 0.3599, 0.5019], ["O", 0.2625, 0.9276, 0.799], ["O", 0.1718, 0.7177, 0.81], ["O", 0.6087, 0.6308, 0.9882], ["P", 0.369, 0.1399, 0.4039], ["P", 0.5812, 0.3832, 0.684], ["O", 0.2057, 0.6346, 0.9792], ["O", 0.7149, 0.6861, 0.3821], ["O", 0.8595, 0.8664, 0.3592]]}, "structure_after_r2scan": {"lattice_angstrom": [[10.99, 0.0, 0.0], [0.0, 10.99, 0.0], [0.0, 0.0, 39.55]], "sites_fractional": [["Si", 0.9708, 0.9494, 0.3496], ["Si", 0.2852, 0.2677, 0.3436], ["Si", 0.994, 0.4925, 0.3395], ["Si", 0.267, 0.7785, 0.3455], ["Si", 0.4582, 0.9936, 0.3456], ["Si", 0.7852, 0.2919, 0.351], ["Si", 0.4793, 0.4754, 0.3454], ["Si", 0.757, 0.7593, 0.3473], ["Ge", 0.1328, 0.3695, 0.3117], ["Si", 0.3787, 0.1311, 0.3073], ["Ge", 0.1153, 0.8671, 0.3111], ["Si", 0.3771, 0.6287, 0.3153], ["Ge", 0.6275, 0.3688, 0.3141], ["Si", 0.8799, 0.1238, 0.3212], ["Ge", 0.6139, 0.8773, 0.317], ["Si", 0.8721, 0.6318, 0.311], ["Si", 0.9981, 0.2426, 0.2797], ["Ge", 0.2455, 0.0003, 0.2767], ["Si", 0.9955, 0.7465, 0.2755], ["Ge", 0.2554, 0.505, 0.2777], ["Si", 0.5065, 0.252, 0.2758], ["Ge", 0.7506, 0.0033, 0.2814], ["Si", 0.499, 0.7506, 0.2788], ["Ge", 0.7488, 0.5003, 0.2774], ["Si", 0.1236, 0.1264, 0.2431], ["Si", 0.3764, 0.3736, 0.2431], ["Si", 0.1236, 0.6264, 0.2431], ["Si", 0.3764, 0.8736, 0.2431], ["Si", 0.6236, 0.1264, 0.2431], ["Si", 0.8764, 0.3736, 0.2431], ["Si", 0.6236, 0.6264, 0.2431], ["Si", 0.8764, 0.8736, 0.2431], ["Si", 0.9986, 0.0014, 0.2092], ["Si", 0.2514, 0.2486, 0.2092], ["Si", 0.9986, 0.5014, 0.2092], ["Si", 0.2514, 0.7486, 0.2092], ["Si", 0.4986, 0.0014, 0.2092], ["Si", 0.7514, 0.2486, 0.2092], ["Si", 0.4986, 0.5014, 0.2092], ["Si", 0.7514, 0.7486, 0.2092], ["Ge", 0.1236, 0.3736, 0.1744], ["Si", 0.3764, 0.1264, 0.1744], ["Ge", 0.1236, 0.8736, 0.1744], ["Si", 0.3764, 0.6264, 0.1744], ["Ge", 0.6236, 0.3736, 0.1744], ["Si", 0.8764, 0.1264, 0.1744], ["Ge", 0.6236, 0.8736, 0.1744], ["Si", 0.8764, 0.6264, 0.1744], ["Si", 0.9986, 0.2486, 0.1389], ["Ge", 0.2514, 0.0014, 0.1389], ["Si", 0.9986, 0.7486, 0.1389], ["Ge", 0.2514, 0.5014, 0.1389], ["Si", 0.4986, 0.2486, 0.1389], ["Ge", 0.7514, 0.0014, 0.1389], ["Si", 0.4986, 0.7486, 0.1389], ["Ge", 0.7514, 0.5014, 0.1389], ["Si", 0.1236, 0.1264, 0.1042], ["Si", 0.3764, 0.3736, 0.1042], ["Si", 0.1236, 0.6264, 0.1042], ["Si", 0.3764, 0.8736, 0.1042], ["Si", 0.6236, 0.1264, 0.1042], ["Si", 0.8764, 0.3736, 0.1042], ["Si", 0.6236, 0.6264, 0.1042], ["Si", 0.8764, 0.8736, 0.1042], ["Si", 0.002, 0.999, 0.0721], ["Si", 0.2528, 0.2512, 0.0673], ["Si", 0.996, 0.5044, 0.0679], ["Si", 0.2462, 0.7498, 0.0701], ["Si", 0.4957, 0.0024, 0.0707], ["Si", 0.7472, 0.257, 0.0695], ["Si", 0.5087, 0.4917, 0.0711], ["Si", 0.7519, 0.7459, 0.0716], ["Ge", 0.113, 0.3702, 0.0317], ["Si", 0.3871, 0.1255, 0.0319], ["Ge", 0.1079, 0.8654, 0.0348], ["Si", 0.3798, 0.6201, 0.0412], ["Ge", 0.6001, 0.3483, 0.0307], ["Si", 0.8839, 0.1305, 0.0399], ["Ge", 0.6186, 0.8679, 0.0395], ["Si", 0.8669, 0.6298, 0.0328], ["Si", 0.015, 0.2136, 0.999], ["Ge", 0.226, 0.0121, 0.0042], ["Si", 0.9475, 0.7894, 0.9998], ["Ge", 0.2627, 0.4974, 0.0039], ["Si", 0.5201, 0.1365, 0.9841], ["Ge", 0.7553, 0.999, 0.0108], ["Si", 0.5118, 0.725, 0.007], ["Ge", 0.7124, 0.5154, 0.0012], ["O", 0.3295, 0.2368, 0.8631], ["O", 0.5261, 0.3974, 0.5406], ["O", 0.0934, 0.5267, 0.439], ["O", 0.4694, 0.0863, 0.4735], ["O", 0.696, 0.4764, 0.8931], ["O", 0.876, 0.5162, 0.4104], ["P", 0.6568, 0.5095, 0.854], ["P", 0.6655, 0.5474, 0.4616], ["P", 0.451, 0.7337, 0.7698], ["O", 0.64, 0.7828, 0.9361], ["O", 0.0438, 0.4589, 0.8736], ["O", 0.5433, 0.095, 0.5666], ["O", 0.4421, 0.9657, 0.5251], ["P", 0.2021, 0.0014, 0.4493], ["O", 0.0296, 0.6968, 0.87], ["O", 0.4962, 0.0032, 0.964], ["O", 0.7004, 0.4269, 0.4408], ["P", 0.6241, 0.4808, 0.6322], ["O", 0.7469, 0.1761, 0.931], ["P", 0.5745, 0.6515, 0.3955], ["O", 0.8866, 0.5845, 0.908], ["O", 0.3751, 0.0682, 0.9091], ["P", 0.5434, 0.7705, 0.9113], ["O", 0.4807, 0.7405, 0.3868], ["O", 0.9396, 0.2404, 0.9638], ["P", 0.6815, 0.7917, 0.8489], ["O", 0.7075, 0.4318, 0.8287], ["O", 0.6924, 0.6492, 0.8543], ["O", 0.9821, 0.8496, 0.8258], ["O", 0.6536, 0.0382, 0.7678], ["O", 0.2768, 0.9766, 0.4822], ["O", 0.6123, 0.8399, 0.6544], ["O", 0.6915, 0.2704, 0.5675], ["O", 0.3539, 0.4187, 0.9716], ["O", 0.9372, 0.555, 0.6561], ["O", 0.5755, 0.8215, 0.8756], ["P", 0.4402, 0.6319, 0.7], ["O", 0.9301, 0.6268, 0.8149], ["P", 0.8884, 0.604, 0.6879], ["O", 0.4708, 0.4155, 0.9174], ["O", 0.9593, 0.6446, 0.7169], ["O", 0.5876, 0.6234, 0.4338], ["P", 0.6578, 0.4019, 0.5596], ["O", 0.3735, 0.3648, 0.4929], ["P", 0.3008, 0.1591, 0.8916], ["O", 0.6466, 0.061, 0.5108], ["O", 0.1001, 0.0829, 0.4509], ["O", 0.376, 0.3765, 0.3563], ["O", 0.8035, 0.8402, 0.8656], ["O", 0.4253, 0.7952, 0.979], ["P", 0.5779, 0.991, 0.5423], ["O", 0.745, 0.4746, 0.5411], ["O", 0.91, 0.3094, 0.4398], ["O", 0.7467, 0.4954, 0.9537], ["O", 0.4126, 0.238, 0.4235], ["O", 0.582, 0.6636, 0.6969], ["P", 0.6406, 0.1606, 0.5953], ["O", 0.6831, 0.1278, 0.4495], ["O", 0.0006, 0.7183, 0.4118], ["P", 0.6054, 0.1355, 0.4789], ["P", 0.4224, 0.9563, 0.4862], ["O", 0.9556, 0.1665, 0.9033], ["P", 0.0235, 0.5748, 0.8894], ["O", 0.1044, 0.6089, 0.9214], ["O", 0.4674, 0.0716, 0.3816], ["O", 0.4883, 0.2448, 0.9564], ["P", 0.8686, 0.2259, 0.9298], ["O", 0.5068, 0.4443, 0.651], ["O", 0.5902, 0.2717, 0.4919], ["P", 0.0724, 0.607, 0.96], ["P", 0.2826, 0.7856, 0.826], ["O", 0.51, 0.8622, 0.7611], ["P", 0.657, 0.7251, 0.6666], ["P", 0.022, 0.7086, 0.8277], ["O", 0.135, 0.1359, 0.9903], ["O", 0.3303, 0.7772, 0.787], ["O", 0.4501, 0.4914, 0.7105], ["O", 0.4662, 0.8521, 0.4674], ["P", 0.4274, 0.5231, 0.891], ["O", 0.5626, 0.497, 0.4846], ["O", 0.3631, 0.7132, 0.8481], ["P", 0.7586, 0.3746, 0.6861], ["O", 0.0483, 0.9279, 0.3872], ["P", 0.0458, 0.0521, 0.9054], ["P", 0.4024, 0.906, 0.9554], ["P", 0.6475, 0.91, 0.7598], ["O", 0.5633, 0.2264, 0.6192], ["P", 0.0128, 0.5642, 0.4124], ["O", 0.7547, 0.318, 0.3914], ["O", 0.2002, 0.753, 0.3835], ["O", 0.4012, 0.2789, 0.6882], ["O", 0.9925, 0.9584, 0.8794], ["O", 0.7428, 0.0787, 0.5996], ["O", 0.2971, 0.5214, 0.8882], ["O", 0.8489, 0.0424, 0.8336], ["O", 0.7307, 0.4042, 0.6454], ["O", 0.3666, 0.6596, 0.6708], ["O", 0.0494, 0.9995, 0.9391], ["O", 0.5513, 0.5222, 0.3797], ["O", 0.0565, 0.5442, 0.375], ["O", 0.1606, 0.8606, 0.4382], ["O", 0.2731, 0.9456, 0.9624], ["P", 0.903, 0.9356, 0.8482], ["O", 0.4925, 0.6367, 0.9091], ["O", 0.652, 0.8416, 0.8163], ["O", 0.7813, 0.5032, 0.7011], ["O", 0.6626, 0.1187, 0.992], ["O", 0.346, 0.9002, 0.3518], ["O", 0.4228, 0.8475, 0.9198], ["O", 0.9996, 0.502, 0.9712], ["O", 0.6381, 0.8795, 0.5512], ["O", 0.7317, 0.8204, 0.7464], ["O", 0.6449, 0.6177, 0.6368], ["O", 0.8428, 0.276, 0.6902], ["O", 0.6083, 0.4651, 0.594], ["O", 0.6221, 0.3475, 0.6988], ["O", 0.5133, 0.501, 0.8598], ["O", 0.2848, 0.2719, 0.9266], ["P", 0.8194, 0.3809, 0.4227], ["O", 0.8948, 0.3887, 0.3477], ["O", 0.766, 0.6173, 0.4745], ["P", 0.8002, 0.4804, 0.9193], ["O", 0.1602, 0.1111, 0.8895], ["O", 0.3022, 0.0248, 0.4209], ["O", 0.7898, 0.7138, 0.6779], ["O", 0.5268, 0.6434, 0.7863], ["O", 0.2612, 0.1795, 0.3773], ["O", 0.8749, 0.3624, 0.9156], ["P", 0.1015, 0.8152, 0.4051], ["P", 0.3924, 0.3358, 0.9424], ["O", 0.3981, 0.6936, 0.7338], ["O", 0.8536, 0.8936, 0.9876], ["O", 0.0097, 0.7332, 0.9651], ["P", 0.4994, 0.3788, 0.502], ["O", 0.2385, 0.9075, 0.8346], ["O", 0.1548, 0.7001, 0.8173], ["O", 0.5976, 0.6239, 0.9901], ["P", 0.366, 0.14, 0.4029], ["P", 0.4869, 0.3771, 0.688], ["O", 0.1988, 0.6172, 0.9773], ["O", 0.7049, 0.6886, 0.3816], ["O", 0.8558, 0.8619, 0.3591]]}, "definitions": "The barrier for holes is the channel's valence edge less the insulator's, and that for electrons is the insulator's conduction edge less the channel's. By our own rule, the glass's valence edge passes over one filled level for every 20 anions, which in oxides usually puts it 0.2 to 0.7 eV under the highest, and with nitrogen can put it further. Its conduction edge passes over up to as many empty levels that are spread over fewer than ten atoms.", "notes_on_the_results": {"why_null": "Most of this design's stacks have no gap, so charge can cross their interfaces and pin the line-up. The mean barriers are left null, as are those of each stack with no gap."}, "run_times": ["r²SCAN and HSE06 on the channel's crystal in our DFT code (8 atoms): 120 s on 16 vCPUs (Intel Xeon).", "melt, quench and vibrations of the glass with PET-MAD, 6 runs (112 atoms): 2,227 to 4,585 s each on 4 vCPUs (AMD EPYC).", "r²SCAN relaxation of the glass in our DFT code, 6 runs (112 atoms): 419 to 1,302 s each on 16 vCPUs (AMD EPYC, Intel Xeon).", "levels of the glass in our DFT code, once with HSE06 and twice with dielectric-dependent PBE0, 6 runs (112 atoms): 231 to 445 s each on 16 vCPUs (AMD EPYC, Intel Xeon).", "melt and quench of the insulator on the channel with PET-MAD, 10 runs (230 atoms): 1,054 to 1,429 s each on 16 vCPUs (AMD EPYC, Intel Xeon).", "r²SCAN relaxation of the stack in our DFT code, 10 runs (230 atoms): 230 to 371 s each on 16 vCPUs (AMD EPYC, Intel Xeon)."]}